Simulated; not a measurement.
{"formula": "BeSnP2", "space_group": "I-42d", "property": "lattice thermal conductivity", "of": {"temperature_K": 300}, "method": {"name": "the phonons' Boltzmann equation with three-phonon, four-phonon and isotope scattering, and wave-like tunnelling between branches, on forces from r²SCAN", "program": "The DFT code, phono3py 4.13 and FourPhonon 1.3, with our own scripts for the force constants", "known_error": "In our test of r²SCAN near 300 K on 44 crystals that are bonded in three dimensions, it lay typically 13% above single crystals' measured values and 50% above polycrystals', and one in ten was off by a factor of 2."}, "notes": ["The crystal is taken as perfectly ordered, and any mixing of its elements on one kind of site, as in a solid solution, would usually lower the conductivity, and greatly if their masses differ widely.", "The conductivity is a mean over directions, for the perfect lattice as it is at 0 K, whether or not that survives to this temperature.", "The force constants were fitted to the forces in 140 randomly displaced supercells, with Born charges found by perturbation theory with r²SCAN.", "The strongest bonds set the cubic forces' share, which says little of a loosely held atom.", "The carriers' medians are weighted by the heat that each mode carries, and that of the free path needn't be the product of the other two. These medians follow whichever modes still carry the heat, so more scattering can raise them.", "Branches are counted from the lowest at each wavevector.", "The phonons' mesh has 1,210 wavevectors, and a listed mode's share of the heat is that of all its equivalent wavevectors together. The modes nearest Γ also stand for the longer waves that the mesh misses, so their shares, and those of the lowest frequencies, depend on the mesh.", "The grains' walls are taken to scatter every phonon. The values by axis within one grain have the bulk crystal's tunnelling.", "Wavevectors q are in the reciprocal axes of the conventional cell.", "The values leave out spin–orbit coupling.", "The remaining notes are on the crystal's structure and ground state.", "The gap in r²SCAN is typically 20 to 30% too narrow, by our tests."], "values": {"conductivity_W_per_m_K": 36, "conductivity_by_axis_W_per_m_K": {"a": 37, "b": 37, "c": 33}, "isotopically_pure_conductivity_W_per_m_K": 42, "conductivity_in_100_nm_grains_W_per_m_K": 9.2, "conductivity_by_axis_within_one_100_nm_grain_W_per_m_K": {"a": 9.4, "b": 9.4, "c": 8.8}, "frequency_below_which_heat_is_carried_in_100_nm_grains_cm-1": {"50%": 81, "90%": 255}, "percent_of_heat_by_the_lowest_three_branches_in_100_nm_grains": 64, "lattice_thermal_diffusivity_mm2_per_s": 21, "isochoric_heat_capacity_MJ_per_m3_K": 1.7, "heat_carriers": {"median_free_path_nm": 430, "median_speed_km_per_s": 3.0, "median_lifetime_ps": 140, "percent_of_heat_capacity_that_carries_half_the_heat": 0.69}, "frequency_below_which_heat_is_carried_cm-1": {"50%": 61, "90%": 102}, "percent_of_heat_by_frequency_cm-1": {"0 to 40": 29, "40 to 60": 20, "60 to 80": 32, "80 to 100": 8, "100 to 120": 4, "120 to 140": 1, "140 to 160": 0, "160 to 180": 0, "180 to 200": 1, "over 200": 4}, "percent_of_heat_by_branch": {"1": 33, "2": 22, "3": 34, "4": 3, "5": 2, "6": 1, "7 to 24": 5}, "modes_that_carry_the_most_heat": [{"branch": 3, "at": "q = (1/11, 0, 0)", "equivalent_wavevectors": 4, "frequency_cm-1": 32, "speed_km_per_s": 5.6, "lifetime_ps": 740, "percent_of_heat": 10.0}, {"branch": 1, "at": "q = (1/11, 0, 1/5)", "equivalent_wavevectors": 8, "frequency_cm-1": 26, "speed_km_per_s": 3.0, "lifetime_ps": 780, "percent_of_heat": 5.6}, {"branch": 3, "at": "q = (0, 0, 1/5)", "equivalent_wavevectors": 2, "frequency_cm-1": 35, "speed_km_per_s": 5.5, "lifetime_ps": 450, "percent_of_heat": 3.3}, {"branch": 3, "at": "q = (1/11, 1/11, 0)", "equivalent_wavevectors": 4, "frequency_cm-1": 49, "speed_km_per_s": 5.8, "lifetime_ps": 240, "percent_of_heat": 2.9}, {"branch": 3, "at": "q = (2/11, 0, 0)", "equivalent_wavevectors": 4, "frequency_cm-1": 62, "speed_km_per_s": 5.1, "lifetime_ps": 340, "percent_of_heat": 2.7}, {"branch": 3, "at": "q = (1/11, 1/11, 1/5)", "equivalent_wavevectors": 8, "frequency_cm-1": 63, "speed_km_per_s": 5.6, "lifetime_ps": 120, "percent_of_heat": 2.6}, {"branch": 3, "at": "q = (2/11, 1/11, 0)", "equivalent_wavevectors": 8, "frequency_cm-1": 72, "speed_km_per_s": 4.8, "lifetime_ps": 160, "percent_of_heat": 2.3}, {"branch": 1, "at": "q = (1/11, 1/11, 0)", "equivalent_wavevectors": 4, "frequency_cm-1": 24, "speed_km_per_s": 3.0, "lifetime_ps": 690, "percent_of_heat": 2.3}], "heat_capacity_weighted_anharmonic_linewidth_percent_of_frequency": 0.28, "cubic_forces_at_classical_thermal_displacements_percent_of_harmonic": 15, "four_phonon_percent_of_heat_carrying_phonons_scattering": 7, "tunnelling_percent_of_conductivity": 0}, "structure": {"cell": {"a": 5.408, "c": 10.874}, "sites": [["Be", "4a", 0, 0, 0], ["Sn", "4b", 0, 0, 0.5], ["P", "8d", 0.1986, 0.25, 0.125]], "relaxed_in": "r²SCAN", "starting_structure": "a calculated one from the Materials Project"}, "ground_state": {"method": "r²SCAN", "program": "dft", "energy_above_hull_meV_per_atom": 5, "magnetic_order": "none"}, "notes_on_the_results": {"notes": ["The conductivity would be 8% higher without four-phonon scattering, and 1% lower in the relaxation-time approximation.", "Our own correction for the longest sound waves, which phono3py's mesh samples poorly, gives 14% of the conductivity.", "By the fitted force constants, the lowest optical mode at Γ is 106 cm⁻¹, moving the atoms mostly perpendicular to c, with 82% of its kinetic energy on Sn and 17% on P; and the lowest mode of the waves that double the cell, at q = (1/2, 1/2, 0), is 76 cm⁻¹, with 80% of its kinetic energy on Sn and 20% on P.", "A separate calculation of its harmonic spectrum, by frozen waves, found no imaginary mode at its own wavevectors."]}, "run_times": {"this_property": ["Drawing of randomly displaced supercells: 1 s on 4 vCPUs (AMD EPYC).", "r²SCAN single point, 134 runs: from 6 s (24 atoms, 9 k-points) to 53 s (40 atoms, 12 k-points) on 4 vCPUs, summing to 32 min.", "r²SCAN single point, 10 runs: from 4 s (40 atoms, 9 k-points) to 11 s (40 atoms, 12 k-points) on 16 vCPUs, summing to 72 s.", "r²SCAN DFPT permittivity and Born charges with their ground state (8 atoms, 147 k-points, 8×8×8 k-mesh for the density and further k-points of its own for the field's response): 21 s on 16 vCPUs (AMD EPYC).", "phono3py and FourPhonon, phonon Boltzmann transport with three-phonon scattering and randomly sampled four-phonon processes, after a fit of force constants to given forces (8 atoms, 1,210 three-phonon q-points): 3.3 min on 16 vCPUs (Intel Xeon).", "Together these used 3.4 vCPU-hours."]}}